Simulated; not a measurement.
{"formula": "Pd3Bi2As2", "space_group": "P2_1/c", "property": "plasma frequency and Fermi velocity", "method": {"name": "r²SCAN", "program": "The DFT code and BoltzTraP2 26.3.1", "known_error": "In our tests on 28 metals, its plasma frequencies missed the measured ones by 13% in the median and were mostly too high, most of all in the magnets Fe and FeSn, at 1.7 and 2.6 times the measured."}, "notes": ["BoltzTraP2 interpolated the bands from 4169 irreducible k-points. The sums over the Fermi surface are at 300 K, without spin–orbit coupling. The plasma frequency is Drude's, unscreened. All electrons are taken to have one mean free path λ, which isn't calculated. Correlations that make electrons heavier are left out."], "structure": {"cell": {"a": 6.639, "b": 7.109, "c": 6.877, "beta": 111.69}, "sites": [["Pd", "2a", 0, 0, 0], ["Pd", "4e", 0.3148, 0.0288, 0.7959], ["Bi", "4e", 0.1487, 0.6517, 0.903], ["As", "4e", 0.3547, 0.1591, 0.1523]], "relaxed_in": "r²SCAN", "starting_structure": "a calculated one from the Alexandria database"}, "values": {"plasma_frequency_eV": 3.52, "rms_fermi_velocity_1e5_m_per_s": 4.53, "resistivity_times_mean_free_path_1e-16_ohm_m2": 19.4, "lowest_plasma_frequency_eV": 3.39, "highest_plasma_frequency_eV": 3.61, "resistivity_times_mean_free_path_along_best_axis_1e-16_ohm_m2": 18.5, "resistivity_times_mean_free_path_along_worst_axis_1e-16_ohm_m2": 20.8}, "ground_state": {"method": "r²SCAN", "program": "dft", "energy_above_hull_meV_per_atom": 91, "magnetic_order": "none"}, "notes_on_the_results": {"notes": ["The plasma frequency is 3.61 eV along b, 3.55 at 20° from the normal to the ab plane and 3.39 at 20° from a, with a root mean square of 3.52. On their own k-mesh, these sums have 0.50 states per eV and atom at the Fermi level.", "The resistivity times λ is 18.5 × 10⁻¹⁶ Ω m² along b, 19.2 at 17° from the normal to the ab plane and 20.8 at 17° from a, with a harmonic mean of 19.4."]}, "run_times": {"this_property": ["r²SCAN single point with band energies, 14 runs (14 atoms, 144 k-points): from 11 s (bands at 87 k-points) to 2.0 min (bands at 320 k-points) on 16 vCPUs, summing to 16 min.", "BoltzTraP2, band interpolation and Boltzmann transport, 4 runs (14 atoms, 8 bands): from 4 s (87 irreducible k-points) to 12 s (1,502 irreducible k-points) on 4 vCPUs (AMD EPYC), summing to 25 s.", "BoltzTraP2, band interpolation and Boltzmann transport (14 atoms, 8 bands, 4,169 irreducible k-points): 35 s on 32 vCPUs (AMD EPYC).", "Together these used 4.5 vCPU-hours."]}}